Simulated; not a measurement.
{"formula": "CsHS3", "space_group": "P2_1", "property": "band gap", "method": {"name": "HSE06, without phonons or spin–orbit coupling, but for the values that name the coupling", "program": "dft", "known_error": "In our tests on 150 semiconductors to which it gave 1 to 4 eV, HSE06 missed the measured gap by 0.3 eV on average, and was up to about 1 eV too narrow in ionic ones."}, "notes": ["Coordinates of k are in the reciprocal axes of the conventional cell."], "caution": "The crystal's structure or ground state is in some doubt; see the notes after the results.", "structure": {"cell": {"a": 4.771, "b": 8.258, "c": 7.565, "beta": 116.6}, "sites": [["Cs", "2a", 0.1551, 0, 0.2111], ["H", "2a", 0.3652, 0.4807, 0.2272], ["S", "2a", 0.0102, 0.8766, 0.6264], ["S", "2a", 0.205, 0.5713, 0.3101], ["S", "2a", 0.4025, 0.808, 0.8748]], "relaxed_in": "r²SCAN+rVV10", "starting_structure": "a calculated one from the Alexandria database"}, "values": {"band_gap_eV": 2.81, "gap_type": "indirect", "valence_top_at": "zone-boundary point k = (0, 0, 0.5)", "conduction_bottom_at": "zone-boundary point k = (0.5, 0, 0)", "least_direct_gap_eV": 3.09, "least_direct_gap_at": "zone-boundary point k = (0, 0, 0.5)", "band_gap_with_spin_orbit_eV": 2.8}, "ground_state": {"method": "r²SCAN+rVV10", "program": "dft", "energy_above_hull_meV_per_atom": 29, "band_gap_eV": 1.97, "magnetic_order": "none"}, "notes_on_the_results": {"notes": ["The gap with spin–orbit coupling is HSE06's, less the 0.01 eV that the coupling takes from the gap in r²SCAN on this structure.", "The remaining notes are on the crystal's structure and ground state.", "The crystal's relaxation moved far from the starting structure."]}, "run_times": {"this_property": ["HSE06 single point with band energies (10 atoms, 45 k-points, bands at 7 k-points): 29 s on 16 vCPUs (Intel Xeon).", "r²SCAN single point, 2 runs (10 atoms): 12 s (45 k-points) and 31 s (144 k-points) on 4 vCPUs (Intel Xeon).", "r²SCAN single point with band energies (10 atoms, 45 k-points, bands at 101 k-points): 16 s on 16 vCPUs (Intel Xeon).", "r²SCAN single point with band energies (10 atoms, 45 k-points, bands at 38 k-points): 26 s on 4 vCPUs (Intel Xeon).", "r²SCAN+SOC single point with band energies (10 atoms, 45 k-points, with a search for the band edges over many further k-points): 21 s on 16 vCPUs (AMD EPYC).", "Together these used 22 vCPU-minutes.", "Of these, the runs added for a study of the band edges with spin–orbit coupling (methods run: r²SCAN, r²SCAN+SOC) used 14 vCPU-minutes.", "A calculation may also rest on runs that weren't added for it."]}}